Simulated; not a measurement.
{"formula": "Sr2BN2Cl", "space_group": "Pnma", "property": "surface energy and band edges", "of": {"face": "(2 0 1)", "termination": "Cl, with Sr at 0.19 Å beneath it as cut"}, "method": {"name": "r²SCAN on a slab, with HSE06 for the band edges that are marked so", "program": "dft", "known_error": "In our tests on ten faces, ionisation energies were on average 0.4 eV off in HSE06 and 0.8 in r²SCAN, and up to 1.1 and 1.7 too low (MgO), and seven faces' affinities 0.3 and 0.4 eV off on average, and up to 0.9 and 1.2; the surface energy is untested."}, "notes": ["The band edges are the crystal's own, and leave out the face's states in the gap.", "The slab is bare and stoichiometric. A learned potential (PET-OMat) chose its cut and starting positions, from which r²SCAN relaxed it, with its middle held. A reconstruction may have been missed.", "The remaining notes are on the crystal's structure and ground state.", "The gap in r²SCAN is typically 20 to 30% too narrow, by our tests."], "structure": {"cell": {"a": 12.43, "b": 4.177, "c": 9.222}, "sites": [["Sr", "4c", 0.0876, 0.25, 0.1171], ["Sr", "4c", 0.1703, 0.25, 0.5596], ["B", "4c", 0.3338, 0.25, 0.3285], ["N", "4c", 0.2856, 0.25, 0.199], ["N", "4c", 0.3773, 0.25, 0.4624], ["Cl", "4c", 0.4376, 0.25, 0.8549]], "relaxed_in": "r²SCAN", "starting_structure": "a measured one from the Crystallography Open Database", "slab": {"atoms": 72, "thickness_A": 15.5, "surface_cell": {"a": 4.18, "b": 22.24, "gamma": 90.0}}}, "values": {"surface_energy_J_per_m2": 0.57, "ionisation_energy_eV": 3.74, "electron_affinity_eV": 0.52, "ionisation_energy_hse06_eV": 4.23, "electron_affinity_hse06_eV": 0.34, "gap_at_face_eV": 2.15, "empty_surface_states_below_conduction_bottom_eV": 1.06, "tensile_surface_stress_averaged_over_directions_N_per_m": 0.5, "outer_atoms_move_out_from_slab_middle_A": {"Cl": -0.05}}, "ground_state": {"method": "r²SCAN", "program": "dft", "energy_above_hull_meV_per_atom": 0, "magnetic_order": "none"}, "notes_on_the_results": {"notes": ["The cut breaks 8.6 Sr–Cl (3.04 to 3.12 Å) and 6.5 Sr–N (2.58 to 2.72 Å) bonds per nm², besides 2.2 Sr–B (2.95 Å) contacts, for the two new faces together."]}, "run_times": {"this_property": ["The learned potential PET-OMat, first guess at the structure, which DFT may not use (24 atoms): 9 s on 4 vCPUs (AMD EPYC).", "The learned potential PET-OMat, screening and relaxations of candidate slabs, 3 runs (at most 128 atoms): from 3.5 min (1 face) to 12 min (12 faces) on 16 vCPUs, summing to 20 min.", "r²SCAN relaxation in a fixed cell (24 atoms, 8 k-points, cell with vacuum, 5 steps): 31 s on 4 vCPUs (Intel Xeon 6975P-C).", "r²SCAN single point, 2 runs (24 atoms): 25 s (30 k-points) and 34 s (15 k-points, cell with vacuum) on 4 vCPUs (Intel Xeon).", "r²SCAN relaxation in a fixed cell, 5 runs (cell with vacuum): from 30 s (48 atoms, 4 k-points, 5 steps) to 1.7 min (48 atoms, 8 k-points, 16 steps) on 16 vCPUs (AMD EPYC), summing to 4.7 min.", "r²SCAN single point, 5 runs (cell with vacuum): from 18 s (48 atoms, 5 k-points) to 37 s (72 atoms, 10 k-points) on 16 vCPUs (AMD EPYC), summing to 1.9 min.", "r²SCAN single point, 5 runs: from 12 s (24 atoms, 6 k-points, cell with vacuum) to 32 s (48 atoms, 3 k-points, cell with vacuum) on 4 vCPUs (AMD EPYC), summing to 1.8 min.", "r²SCAN single point with band energies, 3 runs (cell with vacuum): from 50 s (48 atoms, 15 k-points, bands at 21 k-points) to 80 s (72 atoms, 10 k-points, bands at 21 k-points) on 16 vCPUs (AMD EPYC), summing to 3.3 min.", "r²SCAN single point with band energies, 2 runs (24 atoms, bands at 1 k-point): 15 s (12 k-points) and 16 s (20 k-points) on 4 vCPUs (AMD EPYC).", "HSE06 single point with band energies (24 atoms, 12 k-points, bands at 1 k-point): 16 s on 16 vCPUs (AMD EPYC).", "HSE06 single point, 3 runs (cell with vacuum): from 23 s (24 atoms, 6 k-points) to 78 s (48 atoms, 3 k-points) on 16 vCPUs (AMD EPYC), summing to 2.6 min.", "Together these used 9.0 vCPU-hours.", "These runs were for 3 cuts of its faces together."]}}